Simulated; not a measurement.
{"material": "amorphous SiO₂/largely crystalline HfO₂ with an oxide layer of 50% Be and 50% Y", "family": "dipole layers between amorphous silica and largely crystalline hafnia", "design": {"dopant": "Be", "codopant": "Y", "share": 50}, "added_cations_1e14_per_cm2": {"Be": 3.63, "Y": 3.63}, "method": "Learned potentials made this structure. NEP89 quenched the two films, and PET-MAD relaxed them, and then, with every mass set to 25 u, melted the middle of the stack at 5000 K, held it at 3200 K for 4.5 ps, cooled it to 1400 K in 9 ps and then to 100 K, and relaxed it. r²SCAN at 500 eV (PAW, Γ point, dipole correction) then relaxed it for up to 12 steps, towards 0.12 eV/Å. Atoms tagged 0 stayed where the potentials put them, and those tagged 2 moved as one body. The undoped stacks' and crystalline oxides' values were calculated beforehand in the DFT code, with the same PAW files. A threshold shift is the vacuum step of a blank, which is the same stack with a layer of HfO₂, less this stack's.", "check_against_measurements": "This method missed its check: for six elements, differences between mean shifts were 0.32 V off, where 0.25 was allowed and predicting no change gives 0.44. That supports a large change's direction, and not its size. The other quantities are unchecked. No measured shift was compared for Be. Measured with Y alone, in other stacks: −0.14 V for 0.1 nm of its oxide, and −0.22 V for 0.7 nm (Zheng et al., IEEE Transactions on Electron Devices, 2022).", "limits": "There is no silicon channel, gate metal or fixed charge, and the layer was put at the interface by hand. The potentials have no explicit long-range electrostatics. PET-MAD's energies favour large dipoles more than r²SCAN's do, so it probably exaggerates differences between layers. The slab's free faces can set its gap. The melt's height is fixed by an assumed volume for each oxide, which the added thickness mostly repeats.", "note": "This is one small glass. Its step scatters from glass to glass by 0.6 to 1.2 V, depending on the layer, so only the mean of many is a prediction. A state's shares are as the DFT code divides it among the atoms, and another division would give other shares.", "zero_of_the_shifts": "The blank only adds HfO₂ to HfO₂, which should shift nothing, yet its vacuum step lies 0.26 ± 0.05 V from that of the stack with no layer, for an unknown cause. So the zero of these shifts is unsure by about that much, and those from the blank were mostly more negative than the measured ones. This layer's mean shift is negative from the blank and positive from the stack with no layer, so the calculation doesn't show which way it moves a threshold.", "threshold_shift_of_all_cells_V": {"mean": -0.148, "standard_error": 0.07, "cells": 128, "mean_from_the_stack_with_no_layer": 0.117}, "r2SCAN": {"vacuum_step_hafnia_less_silica_eV": -1.712, "slab_gap_eV": 4.387, "highest_filled_state_shares": {"O": 0.96, "Si": 0.0, "Hf": 0.04, "Y": 0.0, "Be": 0.0}, "lowest_empty_state_shares": {"O": 0.43, "Si": 0.0, "Hf": 0.55, "Y": 0.01, "Be": 0.0}, "threshold_shift_V": 0.685, "largest_force_left_eV_per_angstrom": 0.107, "dopants": {"Be": {"effective_coordination_number": 2.95, "oxygen_bond_angstrom": 1.545, "share_of_its_oxygens_on_Si": 0.22, "share_of_its_oxygens_on_Hf": 0.78}, "Y": {"effective_coordination_number": 5.06, "oxygen_bond_angstrom": 2.253, "share_of_its_oxygens_on_Si": 0.26, "share_of_its_oxygens_on_Hf": 0.74}}, "Si_O_Si_bridges": 41, "oxygens_on_one_Si": 14, "O_O_bonds": 0}, "structure_from_the_learned_potentials": {"cell_angstrom": [10.5, 10.5, 28.0], "elements": "O Si O Si O O O O O O Si O Si O O O O Si O Si O O O Si O O Si O O O O Si Si Si O O Si O Si O O O O O O O Si Si Si O Si O Si Si O Si O O O O Si O Si Si O O O O O O Si O O Hf O O O O O O O Hf O O Hf O O Hf Hf Hf Hf O O O O O Hf O O O O O Hf O Hf Hf Hf O Hf O Hf Hf O O O Hf O Hf Hf O O O O Hf O O O O O O Hf O O Hf O O Hf O O Hf Hf O O O Y Y O Be O O Be Y O O Y Be O O O Be O O", "tags": "100011000101101101011011100110011111000111001110001001111000010000000100112112122211122211122211212112212121122112112112212212222112221121122211111111111111111111", "positions_angstrom": [[1.566, 3.308, 9.935], [8.499, 0.38, 6.233], [6.005, 5.307, 7.825], [9.253, 5.872, 6.768], [5.922, 1.689, 11.794], [6.297, 3.768, 10.179], [2.183, 1.842, 8.014], [8.112, 10.235, 7.676], [0.698, 2.908, 6.094], [6.101, 9.187, 9.352], [9.8, 2.844, 6.941], [9.638, 5.823, 10.485], [1.021, 1.946, 9.154], [5.594, 0.103, 7.207], [10.046, 1.918, 13.058], [8.264, 2.555, 11.34], [1.512, 9.627, 7.682], [6.238, 8.037, 10.484], [10.091, 1.973, 8.277], [9.114, 7.156, 9.648], [4.089, 4.06, 8.939], [7.318, 10.379, 5.221], [6.914, 1.085, 9.47], [3.001, 4.048, 10.103], [8.199, 10.479, 11.618], [7.854, 5.862, 5.936], [1.434, 7.113, 5.919], [2.266, 6.749, 14.552], [2.764, 8.225, 9.657], [1.994, 0.681, 5.653], [9.397, 4.352, 7.307], [1.77, 7.222, 13.079], [9.733, 10.032, 15.889], [8.829, 2.929, 12.808], [0.722, 6.092, 12.617], [4.972, 7.026, 10.373], [5.011, 2.874, 6.018], [5.503, 6.865, 5.718], [4.252, 7.87, 5.726], [7.56, 7.226, 10.148], [1.234, 8.772, 13.091], [0.869, 0.794, 10.224], [9.069, 6.907, 8.032], [4.816, 9.271, 5.01], [9.967, 8.418, 10.117], [2.642, 5.615, 10.286], [5.478, 3.265, 11.534], [2.5, 8.381, 8.074], [2.096, 2.129, 6.409], [8.59, 2.023, 6.211], [3.371, 7.013, 10.57], [5.71, 4.23, 5.437], [5.738, 3.947, 8.702], [9.708, 5.873, 12.093], [3.85, 3.373, 11.373], [7.36, 1.218, 11.032], [7.719, 2.807, 14.035], [1.685, 7.072, 7.538], [0.053, 6.23, 5.8], [9.991, 10.393, 5.927], [1.025, 9.971, 6.152], [2.002, 0.953, 13.074], [6.66, 10.376, 8.389], [6.28, 5.552, 6.224], [3.852, 8.416, 7.193], [5.303, 1.534, 5.136], [3.381, 3.003, 5.984], [5.571, 2.79, 7.563], [1.128, 8.597, 5.324], [6.207, 0.53, 17.056], [5.718, 0.02, 5.584], [2.946, 6.941, 5.233], [8.216, 5.378, 19.239], [6.953, 1.231, 15.265], [6.42, 9.286, 21.17], [3.268, 8.543, 18.691], [1.855, 3.186, 14.031], [6.417, 4.04, 21.172], [3.657, 1.212, 14.889], [8.17, 3.713, 22.982], [8.169, 8.965, 22.983], [4.667, 5.154, 21.465], [4.968, 2.823, 18.629], [2.971, 3.116, 16.782], [9.771, 1.006, 18.876], [9.918, 9.288, 21.167], [1.176, 1.271, 22.93], [8.168, 10.402, 21.457], [6.395, 4.568, 14.589], [1.615, 9.401, 17.609], [6.55, 1.547, 18.87], [9.921, 1.313, 20.976], [4.67, 1.271, 22.929], [2.916, 4.041, 21.172], [9.963, 9.929, 17.515], [3.305, 8.988, 16.155], [4.67, 10.401, 21.458], [1.1, 7.547, 17.851], [1.166, 3.711, 22.99], [6.259, 8.588, 12.066], [5.987, 2.976, 15.877], [6.419, 6.564, 20.98], [2.918, 7.817, 22.562], [8.397, 2.573, 18.528], [2.918, 2.564, 22.557], [7.648, 8.206, 13.741], [9.919, 2.567, 22.558], [4.524, 4.923, 15.078], [4.719, 9.6, 17.716], [1.164, 8.964, 22.984], [1.168, 5.152, 21.464], [9.912, 4.312, 18.501], [4.176, 9.003, 13.716], [2.921, 1.318, 20.97], [5.921, 8.008, 17.743], [2.57, 6.612, 18.786], [4.664, 3.711, 22.986], [4.711, 4.236, 17.19], [2.544, 9.938, 14.319], [9.922, 4.036, 21.171], [8.161, 1.274, 22.927], [1.175, 5.163, 19.322], [1.175, 6.524, 22.934], [1.167, 10.404, 21.457], [8.835, 0.869, 15.716], [2.923, 6.567, 20.978], [2.917, 9.292, 21.175], [9.918, 6.563, 20.98], [8.17, 6.523, 22.935], [8.027, 0.134, 19.383], [6.48, 6.358, 18.734], [6.417, 1.314, 20.971], [4.67, 8.961, 22.983], [6.419, 7.815, 22.562], [6.54, 10.068, 14.134], [3.075, 0.616, 17.413], [9.919, 7.82, 22.559], [1.184, 0.096, 19.285], [4.945, 0.165, 19.358], [6.416, 2.566, 22.555], [8.17, 5.153, 21.462], [4.669, 6.521, 22.939], [10.399, 4.68, 16.701], [0.528, 2.597, 18.62], [10.366, 10.003, 11.467], [4.328, 7.154, 15.261], [4.697, 5.496, 19.176], [0.98, 2.138, 13.291], [8.862, 7.134, 12.685], [6.553, 6.742, 14.5], [2.867, 2.042, 13.866], [1.753, 4.724, 15.586], [0.874, 10.078, 15.597], [5.908, 4.244, 12.734], [2.676, 2.098, 18.943], [3.297, 1.67, 16.297], [3.262, 5.825, 17.055], [9.008, 8.853, 15.061], [3.073, 7.244, 12.13], [5.466, 9.489, 13.113], [9.194, 4.519, 12.832], [6.4, 5.342, 17.022]]}, "structure_after_r2SCAN": {"cell_angstrom": [10.5, 10.5, 28.0], "elements": "O Si O Si O O O O O O Si O Si O O O O Si O Si O O O Si O O Si O O O O Si Si Si O O Si O Si O O O O O O O Si Si Si O Si O Si Si O Si O O O O Si O Si Si O O O O O O Si O O Hf O O O O O O O Hf O O Hf O O Hf Hf Hf Hf O O O O O Hf O O O O O Hf O Hf Hf Hf O Hf O Hf Hf O O O Hf O Hf Hf O O O O Hf O O O O O O Hf O O Hf O O Hf O O Hf Hf O O O Y Y O Be O O Be Y O O Y Be O O O Be O O", "tags": "100011000101101101011011100110011111000111001110001001111000010000000100112112122211122211122211212112212121122112112112212212222112221121122211111111111111111111", "positions_angstrom": [[1.568, 3.314, 9.937], [8.499, 0.38, 6.233], [6.005, 5.307, 7.825], [9.253, 5.872, 6.768], [5.982, 1.76, 11.843], [6.319, 3.767, 10.163], [2.183, 1.842, 8.014], [8.112, 10.235, 7.676], [0.698, 2.908, 6.094], [6.106, 9.138, 9.274], [9.8, 2.844, 6.941], [9.761, 5.936, 10.462], [1.024, 1.955, 9.147], [5.594, 0.103, 7.207], [10.105, 2.149, 13.052], [8.318, 2.605, 11.288], [1.512, 9.627, 7.682], [6.245, 8.025, 10.43], [10.091, 1.973, 8.277], [9.128, 7.21, 9.623], [4.093, 4.056, 8.953], [7.318, 10.379, 5.221], [6.916, 1.04, 9.524], [3.005, 4.043, 10.117], [8.227, 10.545, 11.723], [7.854, 5.862, 5.936], [1.434, 7.113, 5.919], [2.332, 6.982, 14.528], [2.778, 8.222, 9.652], [1.994, 0.681, 5.653], [9.397, 4.352, 7.307], [1.829, 7.366, 13.046], [9.744, 10.291, 15.708], [8.862, 3.092, 12.738], [0.765, 6.207, 12.671], [4.998, 6.992, 10.337], [5.011, 2.874, 6.018], [5.503, 6.865, 5.718], [4.252, 7.87, 5.726], [7.58, 7.207, 10.155], [1.298, 8.912, 12.979], [0.899, 0.8, 10.208], [9.069, 6.907, 8.032], [4.816, 9.271, 5.01], [9.922, 8.525, 10.031], [2.657, 5.61, 10.307], [5.501, 3.317, 11.526], [2.5, 8.381, 8.074], [2.096, 2.129, 6.409], [8.59, 2.023, 6.211], [3.4, 7.008, 10.548], [5.71, 4.23, 5.437], [5.738, 3.947, 8.702], [9.77, 6.034, 12.067], [3.866, 3.35, 11.377], [7.4, 1.263, 11.063], [7.727, 2.991, 13.93], [1.685, 7.072, 7.538], [0.053, 6.23, 5.8], [9.991, 10.393, 5.927], [1.025, 9.971, 6.152], [2.059, 1.169, 12.913], [6.66, 10.376, 8.389], [6.28, 5.552, 6.224], [3.852, 8.416, 7.193], [5.303, 1.534, 5.136], [3.381, 3.003, 5.984], [5.571, 2.79, 7.563], [1.128, 8.597, 5.324], [6.213, 0.768, 16.885], [5.718, 0.02, 5.584], [2.946, 6.941, 5.233], [8.246, 5.674, 19.032], [6.906, 1.43, 15.077], [6.45, 9.585, 20.958], [3.274, 8.829, 18.502], [1.965, 3.412, 13.846], [6.447, 4.338, 20.959], [3.762, 1.449, 14.691], [8.2, 4.012, 22.77], [8.2, 9.264, 22.771], [4.698, 5.452, 21.253], [4.967, 3.077, 18.484], [3.024, 3.371, 16.587], [9.788, 1.297, 18.662], [9.948, 9.586, 20.955], [1.206, 1.57, 22.718], [8.198, 10.701, 21.245], [6.445, 4.794, 14.487], [1.622, 9.673, 17.412], [6.57, 1.822, 18.669], [9.952, 1.612, 20.764], [4.7, 1.57, 22.717], [2.946, 4.339, 20.96], [9.988, 10.191, 17.331], [3.295, 9.26, 15.982], [4.7, 10.7, 21.246], [1.108, 7.825, 17.668], [1.197, 4.01, 22.778], [6.253, 8.689, 11.958], [5.999, 3.203, 15.759], [6.449, 6.862, 20.768], [2.948, 8.116, 22.349], [8.399, 2.846, 18.326], [2.948, 2.863, 22.345], [7.696, 8.42, 13.591], [9.949, 2.866, 22.346], [4.579, 5.188, 14.95], [4.714, 9.887, 17.509], [1.194, 9.263, 22.772], [1.199, 5.451, 21.252], [9.942, 4.605, 18.289], [4.176, 9.172, 13.559], [2.951, 1.616, 20.758], [5.817, 8.205, 17.373], [2.586, 6.902, 18.585], [4.694, 4.01, 22.773], [4.74, 4.495, 17.05], [2.592, 10.168, 14.157], [9.952, 4.335, 20.959], [8.192, 1.573, 22.715], [1.203, 5.441, 19.115], [1.205, 6.823, 22.722], [1.197, 10.702, 21.244], [8.79, 1.09, 15.556], [2.953, 6.866, 20.765], [2.947, 9.59, 20.963], [9.948, 6.862, 20.768], [8.2, 6.822, 22.723], [8.052, 0.412, 19.174], [6.521, 6.649, 18.5], [6.447, 1.613, 20.759], [4.7, 9.26, 22.771], [6.45, 8.114, 22.35], [6.515, 10.217, 14.024], [3.109, 0.892, 17.203], [9.949, 8.118, 22.347], [1.213, 0.4, 19.078], [4.98, 0.412, 19.164], [6.447, 2.865, 22.343], [8.201, 5.452, 21.25], [4.699, 6.819, 22.727], [10.422, 4.959, 16.494], [0.54, 2.884, 18.382], [10.376, 10.023, 11.427], [4.427, 7.405, 15.201], [4.768, 5.779, 18.984], [1.058, 2.361, 13.157], [8.961, 7.342, 12.59], [6.638, 6.95, 14.368], [2.97, 2.264, 13.639], [1.802, 4.95, 15.394], [0.881, 10.358, 15.395], [5.897, 4.374, 12.658], [2.671, 2.367, 18.727], [3.375, 1.939, 16.085], [3.288, 6.066, 16.908], [9.055, 9.082, 14.901], [3.125, 7.291, 12.098], [5.476, 9.628, 12.981], [9.156, 4.698, 12.751], [6.46, 5.562, 16.849]]}, "run_times": ["melt and quench of 2 cells with the learned potential PET-MAD, 64 runs (162 atoms): 2,547 to 5,842 s each on 4 vCPUs (AMD EPYC, Intel Xeon).", "r²SCAN relaxation, 128 runs (162 atoms): 96 to 943 s each on 16 vCPUs (AMD EPYC, Intel Xeon).", "HSE06 single point, 4 runs (162 atoms): 410 to 901 s each on 16 vCPUs (AMD EPYC, Intel Xeon)."]}